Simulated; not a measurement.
{"formula": "Y4SbSe3", "space_group": "I4/mmm", "property": "relaxed structure and formation energy", "method": {"name": "r²SCAN+rVV10", "program": "dft", "known_error": "On compounds with a large volume per atom in our tests, it missed measured formation enthalpies by 0.06 eV per atom and volumes by 1.7% on average. Its competing phases and elements may have used one too. Put on one zero, their energies agreed within 0.13 meV per atom in nine of ten, but about one magnetic run in fifty ended in another state."}, "notes": ["A learned potential took the relaxation's first steps, and DFT finished it. No distortion of lower symmetry was looked for, except any that an order of spins or orbitals brings, so the crystal may be unstable against one.", "The values with spin–orbit coupling rest on a further run, with no atom moved. All the others leave it out.", "The hull is built from a list of measured and predicted phases of these elements, in the same method. Most of those were relaxed by a learned potential and then loosely by DFT, which in a few left the potential's cell as it was.", "In our tests the cohesive energies of 22 transition metals missed by 0.4 eV per atom on average, and a compound carries its elements' errors in proportion.", "The states at the Fermi level are averaged over about 0.1 eV.", "A label such as Y1 counts that element's sites, in the structure's order.", "The formation energy is relative to hcp Y (ferromagnetic in r²SCAN+rVV10, unlike the real metal; the moments lower that metal by about 40 meV per Y atom), rhombohedral Sb and trigonal Se."], "values": {"formation_energy_eV_per_atom": -1.874, "energy_above_hull_meV_per_atom": 14, "cohesive_energy_eV_per_atom": 5.41, "band_gap_eV": 0.0, "states_at_fermi_level_per_eV_per_atom": 0.46, "unenhanced_sommerfeld_coefficient_mJ_per_K2_per_mol_of_atoms": 1.07, "density_g_per_cm3": 5.88, "volume_Å3_per_atom": 25.2, "magnetic_order": "none", "formation_energy_with_spin_orbit_eV_per_atom": -1.873, "band_gap_with_spin_orbit_eV": 0.0, "states_at_fermi_level_with_spin_orbit_per_eV_per_atom": 0.46, "dimensions_of_bonding": 3, "is_polar": false, "nearest_neighbours_Å": {"Y–Se": 2.87, "Y–Sb": 2.93}, "neighbours": {"Y1": "4 Se at 2.93 Å and 2 Sb at 2.93 Å", "Y2": "5 Se (1 at 2.87 and 4 at 2.93 Å) and 1 Sb at 2.99 Å", "Sb": "6 Y (4 at 2.93 and 2 at 2.99 Å) [octahedron]", "Se1": "6 Y (2 at 2.87 and 4 at 2.93 Å)", "Se2": "6 Y at 2.93 Å"}, "lowest_mixture_of_other_formulas": [{"formula": "YSe", "space_group": "Fm-3m", "share_of_atoms": 0.625, "formation_energy_eV_per_atom": -2.041, "structure_is_from": "the Materials Project"}, {"formula": "Y3Sb2Se", "space_group": "Immm", "share_of_atoms": 0.375, "formation_energy_eV_per_atom": -1.634, "structure_is_from": "OQMD"}], "energy_above_that_mixture_meV_per_atom": 14}, "structure": {"cell": {"a": 5.868, "c": 11.709}, "sites": [["Y", "4c", 0, 0.5, 0], ["Y", "4e", 0, 0, 0.2551], ["Sb", "2a", 0, 0, 0], ["Se", "2b", 0, 0, 0.5], ["Se", "4d", 0, 0.5, 0.25]], "relaxed_in": "r²SCAN+rVV10", "before_relaxation": {"source": "a calculated one, made by putting other elements into a structure from the Materials Project or the Crystallography Open Database and relaxing it with the learned potential PET-OMat", "space_group": "I4/mmm", "cell": {"a": 5.898, "c": 11.782}, "sites": [["Y", "4c", 0, 0.5, 0], ["Y", "4e", 0, 0, 0.2565], ["Sb", "2a", 0, 0, 0], ["Se", "2b", 0, 0, 0.5], ["Se", "4d", 0, 0.5, 0.25]]}}, "notes_on_the_results": {"notes": ["Through its 4 Se, Y1 shares edges with 4 Y, and corners with 12 Y (Y–Se–Y 90 to 180°). Through its 5 Se, Y2 shares edges with 8 Y, and corners with 9 Y (Y–Se–Y 91 to 180°). That count leaves out Sb.", "Another structure of this formula, one from Alexandria in space group Cmmm, lies 6 meV per atom below the crystal. That structure has a formation energy of −1.880 eV per atom and 25.1 Å³ per atom, and is listed with 8 atoms in its primitive cell. On its own mesh of k-points, that structure's gap is zero in r²SCAN+rVV10.", "The relaxed crystal is itself among the listed phases, one built by analogy with a form of Y₄AsSe₃.", "No lower state came from starting with parallel or opposed spins."]}, "run_times": {"relaxation_and_ground_state": ["The learned potential PET-MAD, first guess at the structure, which DFT may not use (8 atoms): 10 s on 4 vCPUs (Intel Xeon).", "r²SCAN+rVV10 single point, 12 runs: from 4 s (8 atoms, 144 k-points, light settings) to 30 s (16 atoms, 72 k-points, spin-polarised, light settings) on 4 vCPUs, summing to 3.0 min.", "r²SCAN+rVV10 relaxation (8 atoms, 200 k-points, 4 steps): 7 s on 4 vCPUs (AMD EPYC 9R45).", "r²SCAN+rVV10 relaxation (8 atoms, 432 k-points, 3 steps): 5 s on 16 vCPUs (AMD EPYC 9R45).", "r²SCAN+rVV10 single point with band energies (8 atoms, 245 k-points, bands at 105 k-points): 20 s on 4 vCPUs (Intel Xeon Platinum 8488C).", "r²SCAN+rVV10 single point with density of states (8 atoms, 5×5×5 k-mesh, 10×10×10 k-mesh for the density of states): 17 s on 4 vCPUs (Intel Xeon Platinum 8259CL).", "r²SCAN+rVV10+SOC single point with density of states (8 atoms, 5×5×5 k-mesh, 10×10×10 k-mesh for the density of states): 15 s on 16 vCPUs (Intel Xeon).", "Together these used 21 vCPU-minutes."]}}